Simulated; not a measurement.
{"formula": "Zn2WO4", "space_group": "C2/c", "property": "a calculation that gave no result", "of": {"calculation": "the study of a defect in DD-RSH-CAM", "settings": {"put": "Re", "on": "W"}}, "method": {"name": "the study of a defect in DD-RSH-CAM, for the crystal as relaxed in r²SCAN", "program": "VASP 6.6.1"}, "notes": ["The remaining notes are on the crystal's structure and ground state.", "The gap in r²SCAN is typically 20 to 30% too narrow, by our tests."], "structure": {"cell": {"a": 7.924, "b": 10.906, "c": 4.787, "beta": 115.23}, "sites": [["Zn", "8f", 0.1433, 0.1192, 0.4662], ["W", "4e", 0, 0.6029, 0.25], ["O", "8f", 0.1522, 0.4502, 0.1577], ["O", "8f", 0.1512, 0.2948, 0.676]], "relaxed_in": "r²SCAN", "starting_structure": "a calculated one from the Open Quantum Materials Database"}, "ground_state": {"method": "r²SCAN", "program": "our DFT code", "energy_above_hull_meV_per_atom": 92, "magnetic_order": "none"}, "notes_on_the_results": {"notes": ["Not enough of the hybrid's runs finished soundly to give an energy."]}, "run_times": {"this_calculation": ["Our DFT code, r²SCAN DFPT permittivity and Born charges with their ground state (14 atoms, 144 k-points, further k-points of its own for the field's response): 99 s on 16 vCPUs (AMD EPYC).", "Our DFT code, RPA@r²SCAN dielectric matrix at one q-point with its ground state (14 atoms, 4 k-points, 781 empty bands, 150 eV screening cutoff): 15 s on 16 vCPUs (Intel Xeon).", "Our DFT code, DD-RSH-CAM single point (14 atoms, 90 k-points): 2.1 min on 16 vCPUs (AMD EPYC).", "Our DFT code, DD-RSH-CAM's screened stand-in single point with band energies (14 atoms, 90 k-points, bands at 4 k-points): 2.4 min on 16 vCPUs (AMD EPYC).", "Our DFT code, r²SCAN single point (14 atoms, 60 k-points): 7 s on 4 vCPUs (AMD EPYC).", "Our DFT code, HSE06 single point with band energies (14 atoms, 90 k-points, bands at 4 k-points): 2.4 min on 16 vCPUs (AMD EPYC).", "Our DFT code, r²SCAN single point with band energies (14 atoms, 96 k-points, bands at 4 k-points): 11 s on 4 vCPUs (AMD EPYC).", "Our DFT code, r²SCAN DFPT Γ-point phonons, permittivity and Born charges with their ground state (14 atoms, 144 k-points, further k-points of its own for the field's response): 2.7 min on 16 vCPUs (AMD EPYC).", "pydefect, finite-size charge corrections, 45 runs: 2 to 4 s each on 4 vCPUs, summing to 1.9 min."]}}